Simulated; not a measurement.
{"formula": "Sc2ZrP2", "space_group": "P4/mbm", "property": "Bader charges", "method": {"name": "r²SCAN, with Bader's analysis of the density", "program": "our DFT code", "known_error": "In our tests on over 100 crystals, our DFT code's and VASP's mean charges of an element differed by 0.01 e in the median, and by about 0.3 e at most, in perchlorates, where our DFT code's match a calculation with all the electrons."}, "notes": ["A Bader charge is not an oxidation state: in a salt it's usually smaller, and in an alloy it also counts how the atoms share the space.", "Our own script averages the atoms' charges, and gives any maximum of the density on a bond between two like atoms of a non-metal or metalloid to those atoms.", "Electrons between the atoms, as in an electride, count as an atom's unless the density has a maximum there."], "caution": "The crystal's structure or ground state is in some doubt; see the notes after the results.", "values": {"mean_charges_e": {"Sc": 1.49, "Zr": 0.78, "P": -1.88}, "mean_basin_volumes_Å3": {"Sc": 11.3, "Zr": 19.9, "P": 24.2}}, "structure": {"cell": {"a": 7.064, "c": 3.642}, "sites": [["Sc", "4g", 0.1553, 0.6553, 0], ["Zr", "2b", 0, 0, 0.5], ["P", "4h", 0.3505, 0.8505, 0.5]], "relaxed_in": "r²SCAN", "starting_structure": "a calculated one from the Alexandria database"}, "ground_state": {"method": "r²SCAN", "program": "our DFT code", "energy_above_hull_meV_per_atom": 81, "magnetic_order": "antiferromagnetic", "kind_of_order_is_decided_in_this_method": false}, "notes_on_the_results": {"notes": ["The remaining notes are on the crystal's structure and ground state.", "The magnetic order is undecided, since the lowest states are too close to rank with confidence. Only some starts reach its moments, and DFT often gives such a metal moments that the real one lacks, so this one's may not be real."]}, "run_times": {"this_property": ["Our DFT code, r²SCAN single point with Bader charges (10 atoms, 450 k-points, spin-polarised): 42 s on 16 vCPUs (AMD EPYC)."]}}